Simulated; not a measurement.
{"formula": "Cu3MnS4", "space_group": "Pmn2_1", "property": "plasma frequency and Fermi velocity", "method": {"name": "r²SCAN", "program": "The DFT code and BoltzTraP2 26.3.1", "known_error": "In our tests on 28 metals, its plasma frequencies missed the measured ones by 13% in the median and were mostly too high, most of all in the magnets Fe and FeSn, at 1.7 and 2.6 times the measured."}, "notes": ["BoltzTraP2 interpolated the bands from 2178 irreducible k-points. The sums over the Fermi surface are at 300 K, without spin–orbit coupling. The plasma frequency is Drude's, unscreened. All electrons are taken to have one mean free path λ, which isn't calculated. Correlations that make electrons heavier are left out.", "These are the figures of the magnetic order that is given, and can change much with that order.", "The remaining notes are on the crystal's structure and ground state.", "Without a U, r²SCAN can turn an insulating sulfide or selenide with moments into a metal, as r²SCAN did GaV₄S₈ in our tests, though most such metals had no gap in HSE06 either.", "r²SCAN can give a metal moments that are too large, or that the real one lacks, and can choose the wrong order."], "caution": "The crystal's structure or ground state is in some doubt; see the notes after the results.", "values": {"plasma_frequency_eV": 1.78, "rms_fermi_velocity_1e5_m_per_s": 2.3, "resistivity_times_mean_free_path_1e-16_ohm_m2": 39.6, "lowest_plasma_frequency_eV": 1.26, "highest_plasma_frequency_eV": 2.18, "resistivity_times_mean_free_path_along_best_axis_1e-16_ohm_m2": 29.1, "resistivity_times_mean_free_path_along_worst_axis_1e-16_ohm_m2": 58.3, "spin_polarisation_of_current_percent": 93}, "structure": {"cell": {"a": 7.421, "b": 6.386, "c": 6.211}, "sites": [["Cu", "2a", 0, 0.1729, 0], ["Cu", "4b", 0.2426, 0.3354, 0.5001], ["Mn", "2a", 0, 0.8304, 0.7329], ["S", "2a", 0, 0.168, 0.635], ["S", "2a", 0, 0.8319, 0.0933], ["S", "4b", 0.2537, 0.664, 0.6358]], "relaxed_in": "r²SCAN", "starting_structure": "a calculated one from the Alexandria database"}, "ground_state": {"method": "r²SCAN", "program": "dft", "energy_above_hull_meV_per_atom": 41, "magnetic_order": "ferromagnetic"}, "notes_on_the_results": {"notes": ["The plasma frequency is 2.18 eV along a, 1.78 along b and 1.26 along c, with a root mean square of 1.78.", "The resistivity times λ is 29.1 × 10⁻¹⁶ Ω m² along a, 41.4 along b and 58.3 along c, with a harmonic mean of 39.6.", "The mean plasma frequency is 1.75 eV for the majority spin and 0.34 eV for the minority spin, which add in squares. In these sums the two spins have 0.41 and 0.02 states per eV and atom, with root-mean-square velocities of 2.30 and 2.21 × 10⁵ m/s. With one relaxation time, the current's spin polarisation is 93%, in favour of the majority spin.", "The remaining notes are on the crystal's structure and ground state.", "Another structure of this formula, one built by analogy in space group I-42m, lies 26 meV per atom below the crystal."]}, "run_times": {"this_property": ["r²SCAN single point with band energies, 17 runs (16 atoms, 300 k-points, spin-polarised): from 65 s (bands at 54 k-points) to 2.6 min (bands at 320 k-points) on 16 vCPUs (Intel Xeon), summing to 35 min.", "BoltzTraP2, band interpolation and Boltzmann transport, 5 runs (16 atoms): from 3 s (14 bands, 54 irreducible k-points) to 34 s (14 bands, 2,178 irreducible k-points) on 4 vCPUs, summing to 51 s.", "Together these used 9.3 vCPU-hours."]}}